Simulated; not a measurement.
{"material": "amorphous Al₆₉Si₂₃La₈ oxide", "family": "amorphous high-κ oxides", "design": {"base": "Al", "second": "La", "second_percent": 8, "third": "Si", "third_percent": 23, "fourth": null, "fourth_percent": 0, "nitrogen": 0}, "nominal_atomic_percent": {"Al": 26.39, "La": 3.06, "O": 61.76, "Si": 8.8}, "method": "One cell of this glass, which learned potentials quenched from the melt and DFT then relaxed. One cell's values scatter about the glass's. Springs kept the hot anions from pairing. So fast a quench leaves more disorder than a real glass has, and the composition may really crystallise or unmix. VASP then calculated the cells in r²SCAN+rVV10 at one k-point, without spin. A cell counts as relaxed if no force is over 0.15 eV/Å. A learned potential proposes how the ions follow a strain or a field, and directions in which it slides are pinned. That can leave one cell's modulus a fifth too high. The moduli are Voigt's averages, an upper bound. Neighbours are counted within 1.32 times the cation's usual distance to its three nearest anions, and their means are over the cations. The mean bond length averages each kind of bond's median. The formation energy is from the elements' crystals and molecules, whose runs had their own cutoff and k-meshes, with no correction. The electrons' responses are plain r²SCAN's. The spectrum is of independent electrons on a finer mesh, with the empty bands raised by HSE06's shift. Tauc's line is fitted where α is 30,000 to 200,000 per cm, and no gap is given where it ends well below the cells' lowest transitions. The index is at 633 nm, from ε∞ in a finite field, with that spectrum's dispersion.", "check_against_measurements": {"summary": "Against measurements on dense films and bulk glasses of oxides and oxynitrides, this method's mean error, and its root-mean-square error in a change, were: density 1% low and 5% (45 cases); Young's modulus 18% low and 21% (29 cases); index 1% high and 3% (34 cases); dielectric constant κ 3% low and 37% (76 cases); Tauc gap 13% low and 23% (31 cases, and 1 with no value). Over amorphous materials of all sorts, they were 1% high and 2% for 50 bond lengths, and 1% high and 13% for 53 coordination numbers. No formation energy or thermal conductivity was compared.", "properties": {"density": {"bar": "met", "least_change_taken_as_resolved": "12%"}, "Young's modulus": {"bar": "missed, with an error in a change of 21% (23% among films), against a bar of 11% and 64% for predicting no change", "least_change_taken_as_resolved": "26%"}, "refractive index": {"bar": "missed, with an error in a change of 4.1% among films, against a bar of 3.5% and 19% for predicting no change", "least_change_taken_as_resolved": "7%"}, "dielectric constant κ": {"bar": "missed, with an error in a change of 37% (45% among films), against a bar of 15% and 90% for predicting no change", "least_change_taken_as_resolved": "57%"}, "Tauc gap": {"bar": "missed, with an error in a change of 23%, against a bar of 9% and 39% for predicting no change", "least_change_taken_as_resolved": "26%"}, "mean bond length": {"bar": "missed, with an error in a change of 2.7% among films, against a bar of 2% and 22% for predicting no change", "least_change_taken_as_resolved": "4%"}, "mean coordination number": {"bar": "missed, with an error in a change of 13% (15% among films), against a bar of 10% and 69% for predicting no change", "least_change_taken_as_resolved": "17%"}}}, "atoms_in_the_cell": {"Al": 27, "La": 3, "O": 63, "Si": 9}, "density_g_per_cm3": 3.298, "youngs_modulus_gpa": 113.027, "mean_coordination": 4.538, "mean_bond_length_angstrom": 1.854, "formation_energy_ev_per_atom": -3.178, "bulk_modulus_gpa": 87.327, "shear_modulus_gpa": 44.004, "failures": [], "structure_from_the_learned_potential": {"cubic_cell_side_angstrom": 10.648, "positions_angstrom": {"Al": [[6.609, 0.905, 10.189], [8.941, 2.941, 0.844], [2.34, 0.556, 4.805], [3.959, 7.723, 1.479], [10.082, 1.638, 5.139], [9.084, 4.717, 8.907], [3.036, 1.805, 7.852], [9.662, 6.767, 5.265], [9.068, 5.525, 1.279], [1.424, 7.34, 3.164], [5.065, 7.407, 8.877], [0.645, 0.747, 7.636], [6.078, 3.393, 5.936], [1.263, 3.372, 9.694], [0.882, 9.254, 5.379], [3.741, 8.074, 4.822], [6.787, 8.487, 6.219], [1.129, 4.085, 3.999], [0.39, 8.768, 8.639], [9.207, 10.305, 9.798], [8.367, 1.941, 7.751], [1.249, 6.775, 10.454], [4.853, 1.678, 3.43], [3.223, 0.755, 0.338], [5.648, 2.928, 0.898], [8.829, 3.778, 4.064], [0.815, 1.953, 1.352]], "La": [[3.076, 4.514, 1.772], [8.507, 10.623, 2.786], [6.655, 6.131, 4.035]], "O": [[0.755, 8.673, 2.278], [1.114, 8.606, 10.312], [4.052, 8.656, 8.195], [4.967, 1.369, 0.351], [2.637, 9.453, 5.132], [2.073, 1.195, 6.434], [5.861, 10.471, 9.01], [3.226, 0.39, 9.156], [0.307, 7.844, 4.591], [10.445, 3.349, 4.877], [2.425, 2.389, 0.389], [9.67, 9.757, 0.75], [8.411, 3.603, 7.841], [3.214, 7.812, 3.144], [5.137, 7.652, 10.634], [8.552, 4.513, 10.547], [1.075, 7.002, 8.599], [4.899, 4.175, 10.614], [4.626, 5.78, 8.58], [0.669, 9.504, 7.063], [8.184, 7.737, 5.52], [8.601, 1.752, 4.239], [7.226, 3.987, 4.834], [9.766, 1.288, 6.85], [5.447, 7.995, 5.206], [7.25, 2.34, 0.532], [8.946, 4.0, 2.288], [0.226, 4.59, 8.692], [8.713, 6.286, 8.302], [6.653, 7.892, 7.971], [10.52, 6.226, 0.659], [7.026, 10.314, 0.713], [9.124, 8.759, 8.847], [8.178, 0.938, 9.211], [5.914, 0.357, 2.889], [9.702, 1.481, 1.748], [4.9, 4.672, 5.977], [1.519, 0.231, 1.027], [7.682, 6.438, 1.916], [0.031, 5.97, 6.406], [7.486, 7.396, 10.402], [2.632, 6.766, 0.859], [1.418, 2.173, 8.456], [5.375, 1.873, 5.12], [2.498, 4.694, 9.875], [5.188, 6.331, 1.951], [9.007, 5.605, 4.19], [3.125, 6.628, 5.518], [0.491, 0.248, 4.616], [4.445, 0.464, 7.03], [2.345, 4.937, 7.215], [6.799, 10.229, 6.02], [0.131, 10.591, 9.124], [3.255, 1.118, 3.516], [10.592, 2.915, 0.081], [6.679, 2.012, 7.066], [4.127, 9.742, 1.154], [1.339, 3.023, 2.636], [2.704, 4.05, 4.782], [1.289, 5.625, 3.171], [4.092, 3.116, 8.298], [6.233, 8.519, 2.144], [5.08, 3.163, 2.529]], "Si": [[5.869, 0.822, 6.289], [4.032, 4.45, 9.249], [3.306, 5.082, 5.876], [6.435, 7.177, 1.066], [5.693, 9.993, 1.627], [8.01, 7.543, 8.904], [4.423, 10.175, 8.44], [0.938, 5.637, 7.643], [0.626, 9.502, 0.947]]}}, "structure_relaxed_by_dft": {"cubic_cell_side_angstrom": 10.66, "positions_angstrom": {"Al": [[6.619, 0.896, 10.205], [8.973, 2.943, 0.847], [2.335, 0.548, 4.807], [3.949, 7.733, 1.485], [10.1, 1.654, 5.147], [9.105, 4.723, 8.927], [3.045, 1.797, 7.848], [9.674, 6.782, 5.271], [9.069, 5.522, 1.288], [1.427, 7.352, 3.156], [5.065, 7.411, 8.886], [0.646, 0.754, 7.644], [6.08, 3.392, 5.93], [1.281, 3.375, 9.697], [0.872, 9.262, 5.382], [3.745, 8.089, 4.829], [6.795, 8.495, 6.236], [1.139, 4.093, 3.997], [0.385, 8.787, 8.647], [9.218, 10.323, 9.808], [8.376, 1.944, 7.761], [1.228, 6.808, 10.477], [4.852, 1.671, 3.434], [3.239, 0.758, 0.332], [5.674, 2.926, 0.896], [8.834, 3.783, 4.068], [0.842, 1.964, 1.349]], "La": [[3.089, 4.524, 1.753], [8.513, 0.024, 2.777], [6.66, 6.141, 4.051]], "O": [[0.771, 8.696, 2.28], [1.101, 8.628, 10.324], [4.058, 8.663, 8.195], [4.984, 1.374, 0.337], [2.629, 9.46, 5.14], [2.074, 1.181, 6.439], [5.873, 10.48, 9.017], [3.229, 0.388, 9.167], [0.296, 7.854, 4.58], [10.462, 3.363, 4.871], [2.438, 2.394, 0.383], [9.684, 9.79, 0.753], [8.437, 3.606, 7.86], [3.217, 7.834, 3.149], [5.115, 7.639, 10.646], [8.565, 4.508, 10.565], [1.071, 7.018, 8.621], [4.932, 4.165, 10.611], [4.649, 5.78, 8.579], [0.649, 9.513, 7.066], [8.2, 7.752, 5.542], [8.611, 1.774, 4.254], [7.217, 3.981, 4.81], [9.775, 1.297, 6.854], [5.454, 8.023, 5.215], [7.281, 2.316, 0.565], [8.974, 4.001, 2.295], [0.235, 4.604, 8.71], [8.727, 6.295, 8.338], [6.657, 7.891, 7.986], [10.508, 6.246, 0.658], [7.024, 10.305, 0.712], [9.126, 8.771, 8.874], [8.184, 0.942, 9.221], [5.909, 0.343, 2.894], [9.749, 1.499, 1.762], [4.904, 4.672, 5.981], [1.53, 0.24, 1.022], [7.659, 6.403, 1.912], [0.032, 6.001, 6.419], [7.478, 7.401, 10.426], [2.606, 6.788, 0.872], [1.429, 2.176, 8.459], [5.386, 1.865, 5.122], [2.522, 4.691, 9.883], [5.164, 6.309, 1.956], [9.005, 5.615, 4.204], [3.141, 6.633, 5.509], [0.482, 0.251, 4.625], [4.45, 0.474, 7.044], [2.35, 4.961, 7.227], [6.813, 10.238, 6.066], [0.128, 10.609, 9.129], [3.257, 1.099, 3.517], [10.619, 2.921, 0.074], [6.695, 2.025, 7.066], [4.128, 9.76, 1.14], [1.357, 3.038, 2.633], [2.703, 4.051, 4.796], [1.293, 5.636, 3.179], [4.102, 3.111, 8.292], [6.201, 8.499, 2.139], [5.079, 3.146, 2.52]], "Si": [[5.879, 0.824, 6.304], [4.057, 4.444, 9.25], [3.31, 5.087, 5.884], [6.415, 7.154, 1.064], [5.693, 9.986, 1.632], [8.012, 7.553, 8.931], [4.429, 10.186, 8.451], [0.939, 5.655, 7.657], [0.63, 9.529, 0.951]]}}, "run_times": ["melt and quench on the learned potential PET-MAD-S 1.6 (with VASP's single points, to correct its pressure), 6 runs (102 atoms): 4,960 to 9,376 s each on 4 vCPUs (AMD EPYC).", "r²SCAN+rVV10 relaxation in VASP, 6 runs (102 atoms): 404 to 854 s each on 16 vCPUs (AMD EPYC).", "r²SCAN response to a field in VASP, 4 runs (102 atoms): 958 to 2,828 s each on 16 vCPUs (AMD EPYC, Intel Xeon).", "r²SCAN+rVV10 force constants in VASP, 4 runs (102 atoms): 523 to 2,156 s each on 16 vCPUs (AMD EPYC, Intel Xeon).", "r²SCAN+rVV10 elastic constants in VASP, 6 runs (102 atoms): 839 to 1,062 s each on 16 vCPUs (AMD EPYC, Intel Xeon).", "HSE06 levels in VASP, 4 runs (102 atoms): 109 to 216 s each on 16 vCPUs (AMD EPYC, Intel Xeon).", "r²SCAN optical spectrum in VASP, 4 runs (102 atoms): 351 to 837 s each on 16 vCPUs (AMD EPYC, Intel Xeon).", "r²SCAN response to a field in VASP (again, by damped steps, as the Born charges had missed their sum rule) (102 atoms): 1,314 s on 16 vCPUs (AMD EPYC)."]}